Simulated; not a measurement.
{"formula": "BaSr3O4", "space_group": "Pm-3m", "property": "dielectric response", "method": {"name": "r²SCAN perturbation theory, at 0 K", "program": "dft", "known_error": "In our tests against measurements, in r²SCAN, electronic permittivities of main-group and closed-shell compounds were typically 4% too high (65 crystals), and static ones from 20 to 40 were 16% off (20, mostly measured at room temperature)."}, "notes": ["The indices and the reflectance, at normal incidence, hold well below the gap and above the vibrations, and the polarisability is by Clausius and Mossotti's relation.", "Tensors have x along a and y in the plane of a and b, and a Born tensor is that of the atom at its site's listed position, with a row for each direction of the field. An element's sites are numbered in the structure's order.", "The listed frequencies are harmonic, at Γ and transverse, with each degenerate set given once. Stability away from Γ wasn't calculated.", "The remaining notes are on the crystal's structure and ground state.", "The gap in r²SCAN is typically 20 to 30% too narrow, by our tests."], "caution": "The crystal's structure or ground state is in some doubt; see the notes after the results.", "structure": {"cell": {"a": 5.272}, "sites": [["Ba", "1a", 0, 0, 0], ["Sr", "3c", 0, 0.5, 0.5], ["O", "1b", 0.5, 0.5, 0.5], ["O", "3d", 0.5, 0, 0]], "relaxed_in": "r²SCAN", "starting_structure": "a calculated one from the Materials Project"}, "values": {"static_permittivity": 30.6, "electronic_permittivity": 3.62, "ionic_permittivity": 26.9, "refractive_index": 1.9, "principal_refractive_indices": [1.903, 1.903, 1.903], "birefringence": 0.0, "reflectance_below_the_gap": 0.097, "electronic_polarisability_Å3_per_formula_unit": 16.3, "static_permittivity_tensor": [[30.6, 0, 0], [0, 30.6, 0], [0, 0, 30.6]], "electronic_permittivity_tensor": [[3.62, 0, 0], [0, 3.62, 0], [0, 0, 3.62]], "born_charges_e": [{"site": "Ba", "mean": 2.69}, {"site": "Sr", "mean": 2.42, "tensor": [[2.38, 0, 0], [0, 2.44, 0], [0, 0, 2.44]]}, {"site": "O1", "mean": -2.4}, {"site": "O2", "mean": -2.52, "tensor": [[-2.9, 0, 0], [0, -2.33, 0], [0, 0, -2.33]]}], "infrared_active_frequencies_cm-1": [87, 145, 163, 254, 304], "permittivity_that_each_adds": [6.09, 17.3, 1.8, 0.35, 1.41], "other_optical_frequencies_cm-1": [119, 157], "highest_polar_longitudinal_frequency_cm-1": 461}, "ground_state": {"method": "r²SCAN", "program": "dft", "energy_above_hull_meV_per_atom": 43, "magnetic_order": "none"}, "notes_on_the_results": {"notes": ["Of the 26.9 that the ions add to the mean permittivity, 17.3 comes from the vibration at 145 cm⁻¹ (kinetic energy 60% O and 32% Sr) and 6.09 from that at 87 cm⁻¹ (43% Ba, 35% Sr and 22% O). The polar vibrations' mean frequency, weighted by what each adds and taken over inverse squares, is 125 cm⁻¹.", "The lowest optical vibration's kinetic energy is 43% Ba, 35% Sr and 22% O, and the highest one's 94% O.", "The structure's symmetry forbids piezoelectricity.", "The remaining notes are on the crystal's structure and ground state.", "Another structure of this formula, one from Alexandria in space group Cmmm, lies 17 meV per atom below the crystal."]}, "run_times": {"this_property": ["r²SCAN DFPT Γ-point phonons, permittivity and Born charges with their ground state (8 atoms, 5×5×5 k-mesh, further k-points of its own for the field's response): 18 s on 16 vCPUs (AMD EPYC)."]}}